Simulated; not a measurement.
{"formula": "Ti4AgGaC2", "space_group": "P6_3/mmc", "property": "relaxed structure and formation energy", "method": {"name": "r²SCAN", "program": "dft", "known_error": "On alloys and other crystals with few anions or none in our tests, it missed measured formation enthalpies by 0.05 eV per atom and volumes by 1.5% on average. Its competing phases and elements may have used any of our builds. Put on one zero, their energies agreed within 0.13 meV per atom in nine of ten, but about one magnetic run in fifty ended in another state."}, "notes": ["A learned potential took the relaxation's first steps, and DFT finished it. No distortion of lower symmetry was looked for, except any that an order of spins or orbitals brings, so the crystal may be unstable against one.", "The hull is built from a list of measured and predicted phases of these elements, in the same method. Most of those were relaxed by a learned potential and then loosely by DFT, which in a few left the potential's cell as it was.", "In our tests the cohesive energies of 22 transition metals missed by 0.4 eV per atom on average, and a compound carries its elements' errors in proportion.", "The states at the Fermi level are averaged over about 0.1 eV.", "A label such as Ti1 counts that element's sites, in the structure's order.", "Our list of phases has no other structure of this formula, so none was compared."], "caution": "Some of these results are doubtful; see the notes after them.", "structure": {"cell": {"a": 3.054, "c": 27.463}, "sites": [["Ti", "4e", 0, 0, 0.1699], ["Ti", "4f", "1/3", "2/3", 0.0862], ["Ag", "2a", 0, 0, 0], ["Ga", "2c", "1/3", "2/3", 0.25], ["C", "4f", "1/3", "2/3", 0.6279]], "relaxed_in": "r²SCAN", "before_relaxation": {"source": "a calculated one, made by putting other elements into a structure from the Materials Project or the Crystallography Open Database and relaxing it with the learned potential PET-OMat", "space_group": "P6_3/mmc", "cell": {"a": 3.074, "c": 27.552}, "sites": [["Ti", "4e", 0, 0, 0.1694], ["Ti", "4f", "1/3", "2/3", 0.0862], ["Ag", "2a", 0, 0, 0], ["Ga", "2c", "1/3", "2/3", 0.25], ["C", "4f", "1/3", "2/3", 0.6278]]}}, "values": {"formation_energy_eV_per_atom": -0.687, "energy_above_hull_meV_per_atom": 49, "cohesive_energy_eV_per_atom": 5.65, "band_gap_eV": 0.0, "states_at_fermi_level_per_eV_per_atom": 0.51, "unenhanced_sommerfeld_coefficient_mJ_per_K2_per_mol_of_atoms": 1.2, "density_g_per_cm3": 5.88, "volume_Å3_per_atom": 13.87, "magnetic_order": "ferromagnetic", "kind_of_order_is_decided_in_this_method": false, "net_moment_μB_per_formula_unit": 0.59, "dimensions_of_bonding": 3, "is_polar": false, "nearest_neighbours_Å": {"Ti–C": 2.1, "Ti–Ga": 2.82, "Ti–Ag": 2.95}, "neighbours": {"Ti1": "3 C at 2.11 Å, 3 Ga at 2.82 Å and 9 Ti (3 at 2.90 and 6 at 3.05 Å)", "Ti2": "3 C at 2.10 Å, 9 Ti (3 at 2.90 and 6 at 3.05 Å) and 3 Ag at 2.95 Å", "Ag": "6 Ti at 2.95 Å and 6 Ag at 3.05 Å [cuboctahedron]", "Ga": "6 Ti at 2.82 Å and 6 Ga at 3.05 Å [anticuboctahedron]", "C": "6 Ti (3 at 2.10 and 3 at 2.11 Å) [CTi₆ octahedron, angles 87 to 93°]"}, "lowest_mixture_of_other_formulas": [{"formula": "Ti3GaC", "space_group": "Cmcm", "share_of_atoms": 0.521, "formation_energy_eV_per_atom": -0.757, "structure_is_from": "OQMD"}, {"formula": "Ti6C5", "space_group": "C2/m", "share_of_atoms": 0.229, "formation_energy_eV_per_atom": -0.984, "structure_is_from": "Alexandria"}, {"formula": "Ti3GaC2", "space_group": "P6_3/mmc", "share_of_atoms": 0.125, "formation_energy_eV_per_atom": -0.925, "structure_is_by_analogy": true}, {"formula": "Ag", "share_of_atoms": 0.125}], "energy_above_that_mixture_meV_per_atom": 49}, "notes_on_the_results": {"notes": ["Through its 3 C, each Ti shares edges with 3 Ti, and corners with 9 Ti (Ti–C–Ti 93 to 180°). That count leaves out Ag and Ga.", "The formation energy is relative to ω-Ti (lower in r²SCAN than its usual form), fcc Ag, α-Ga and graphite.", "The magnetic order is undecided, since a rougher run with opposed spins, which are slight within the atomic spheres, ended near or below parallel spins and wasn't followed up. DFT often gives a metal weak moments that the real one lacks, so this one's may not be real."]}, "run_times": {"relaxation_and_ground_state": ["The learned potential PET-MAD, first guess at the structure, which DFT may not use (16 atoms): 11 s on 4 vCPUs (Intel Xeon).", "r²SCAN single point, 9 runs (16 atoms): from 9 s (64 k-points, spin-polarised) to 2.1 min (288 k-points, spin-polarised, light settings) on 4 vCPUs, summing to 6.8 min.", "r²SCAN single point (16 atoms, 288 k-points, spin-polarised, light settings): 12 s on 16 vCPUs (Intel Xeon Platinum 8488C).", "r²SCAN single point, 2 runs (32 atoms, 144 k-points, spin-polarised, light settings): 5 to 7 s each on one H100 GPU.", "r²SCAN relaxation, 3 runs (16 atoms): from 21 s (288 k-points, 3 steps) to 3.0 min (512 k-points, 4 steps) on 4 vCPUs, summing to 4.1 min.", "r²SCAN single point with band energies (16 atoms, 512 k-points, bands at 116 k-points, spin-polarised): 4 s on one H100 GPU.", "Together these used 47 vCPU-minutes and 16 s of an H100."]}}